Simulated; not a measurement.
{"step": "Ta(N(CH3)2)3(NH)* → Ta(N(CH3)2)3N* + H*", "face": "ε-TaN(10-11)", "about": "Part of a network of reactions for the thermal atomic layer deposition of TaN on itself. The slab was cut from the crystal at rev-vdW-DF2's lattice (a = 5.210, c = 2.913 Å), and is 9.2 Å thick, with its lowest 58% of atoms held and N outermost. In rev-vdW-DF2 it had the lowest surface energy of 12 endings with the film's own formula, of 4 low-index faces that aren't polar, each in its smallest cell. In rev-vdW-DF2's tests of this slab with Cl, CO and an adatom, a finer k-mesh than the energies' moved an energy of adsorption by up to 0.02 eV (0.7%), a wider cell (where the site was the same) by 0.006 eV (0.3%), and more held layers by 0.03 eV (1.1%), where the percentages are of those energies' mean size. Vibrations are taken on a rigid slab, so by the reduced mass the stretch of a bond to one of its N, other than H's, can be a quarter or more too low. The film is taken to be this form of the crystal, though it may grow in another, or be amorphous.", "method": "Plane-wave PAW DFT in our DFT code. rev-vdW-DF2 made the structures and vibrations, from starts that learned potentials proposed, and r²SCAN+rVV10, optB88-vdW and RPBE are single points on those structures. optB88-vdW is close kin to rev-vdW-DF2, so their agreement shows little, and RPBE has no dispersion, so it binds large fragments too weakly. A star marks what is adsorbed. Each fragment is alone in its cell on a clean face, where a film that grows is crowded and rough. Energies are electronic, with no zero-point energy unless they say so. The slab is Ta84N84, with its lowest 98 atoms held, in a cell of 1.96 nm² by 27.5 Å, with a dipole correction. Its k-mesh is 2×2 shifted for structures and 2×2 shifted for energies, which are extrapolated from a Gaussian smearing of 0.2 eV. Each energy had a search for lower electronic states. rev-vdW-DF2's also tested for a magnet, and the other methods have spin only where it found one. Wavenumbers are with the slab held still, so by the reduced mass the stretch of a bond to one of its atoms is too low, by up to about half where that atom is much the lighter. Reactants and products are each at their lowest found, and apart, from runs that aren't among those timed here. Atoms count as bonded within 1.22 times the sum of their covalent radii plus 0.1 Å, and hollows of different stacking aren't told apart.", "search": "The learned potential PET-MAD began 18 scans and 40 guesses with the bonds half made, and refined the lowest, which it also tried at 24 other places. Another learned potential climbed from 32 copies of the lowest tops. DFT tried 3 of the lowest paths, and a lower one may exist. Moves between sites and conformers are taken to be faster than the step. One calculator jumped between all these structures, which is the likely cause of any warning on its trajectory's energy.", "known_errors": ["Against 15 barriers of small molecules on Ru, Rh, Ir and NiAl, derived from measurements (three are those of functionals that match molecular beams, one of them RPBE), the mean absolute error was 0.41 eV (46% of the mean size) in rev-vdW-DF2, 0.50 (55%) in r²SCAN+rVV10, 0.35 (39%) in optB88-vdW and 0.16 (18%) in RPBE. On average rev-vdW-DF2 put the 7 from the gas 0.56 eV (77%) too low, the 5 splittings on the surface 0.29 eV (31%) too low and the 3 recombinations 0.28 eV (22%) too high. In rev-vdW-DF2, 29 differences between them of over 0.2 eV (0.87 on average) were 58% off, and 86% had the right sign. So rev-vdW-DF2 missed our pass mark (0.2 eV and 25%, with differences under 50% off and 85% right in sign). RPBE met it. Trends between faces are barely tested. No measured case had a halogen, a precursor or a large ligand, or was on Mo or a silicide.", "In all 26 whole reactions that were checked against tabulated enthalpies (of metal halides, carbonyls and RuO₄), all four methods put the way from the gaseous precursor to the film too far uphill, by a mean 1.6 to 1.9 eV a molecule (47% to 57% of the mean size). Their spread doesn't show this error, and how it's shared among the steps is unknown.", "A random 162 steps were searched again on PET-MAD alone, about three times as hard and from another seed. In rev-vdW-DF2 its top was over 0.1 eV lower (about 14% of a typical barrier) in 24, and that much higher in 11. Only 10 of the lower ones were converged saddles that lead to the products, and those were at most 0.5 eV lower.", "As a test of the program alone, VASP made r²SCAN+rVV10 single points on the same structures for 1099 steps of smaller fragments without spin. Its barriers differed from our DFT code's by a mean 0.004 eV (0.6% of their mean size), and by at most 0.03."], "outcome": "The top is a saddle that was converged on DFT's forces, with a negative curvature along its mode. DFT relaxations from its two sides gave the structures before and after it. Those could stop at 0.05 eV/Å, so either may be a shelf and no true minimum.", "top_above_the_reactants_eV": {"rev-vdW-DF2": 1.25, "r²SCAN+rVV10": 1.28, "optB88-vdW": 1.3, "RPBE": 1.32, "range": "0.07 eV, 5% of their mean size (0.05 eV without RPBE)"}, "reaction_energy_eV": {"rev-vdW-DF2": -0.68, "r²SCAN+rVV10": -0.68, "optB88-vdW": -0.71, "RPBE": -0.76, "range": "0.08 eV, 11% of their mean size (0.03 eV without RPBE)", "signs": "agree"}, "rates": {"about": "By transition-state theory, at kT/h over the highest in free energy of the top and the two sides, with no tunnelling, diffusion or count of equivalent paths. Where two fragments meet, a constant is per site, and is to be multiplied by both coverages. The adsorbate's atoms vibrate harmonically on a rigid slab, with imaginary modes and those under 50 cm⁻¹ raised to that, which understates the entropy of what is loosely bound.", "°C": [200, 300, 400], "forward": {"rev-vdW-DF2_zero_point_change_to_the_top_eV": -0.1, "rev-vdW-DF2_prefactor_over_the_top_at_300_°C_per_s": "4.7e+12", "log10_rate_constant_per_s": {"rev-vdW-DF2": [0.4, 2.6, 4.1], "r²SCAN+rVV10": [0.0, 2.3, 3.9], "optB88-vdW": [-0.1, 2.2, 3.8], "RPBE": [-0.3, 2.0, 3.6], "range": [0.7, 0.6, 0.5], "range_without_RPBE": [0.5, 0.4, 0.3]}}, "backward": {"rev-vdW-DF2_zero_point_change_to_the_top_eV": 0.05, "rev-vdW-DF2_prefactor_over_the_top_at_300_°C_per_s": "3.2e+11", "log10_rate_constant_per_s": {"rev-vdW-DF2": [-9.6, -5.9, -3.4], "r²SCAN+rVV10": [-9.9, -6.2, -3.6], "optB88-vdW": [-10.4, -6.6, -3.9], "RPBE": [-11.2, -7.2, -4.5], "range": [1.6, 1.3, 1.1], "range_without_RPBE": [0.8, 0.7, 0.5]}}}, "in_rev-vdW-DF2": {"apart": {"Ta(N(CH3)2)3(NH)*": "Ta to 1 N and 4 Ta; N to 1 Ta; N to 2 Ta", "Ta(N(CH3)2)3N*": "Ta to 1 N and 2 Ta; H to 1 Ta; N to 1 Ta; N to 2 Ta", "H*": "H to 2 Ta"}, "along_the_path": {"before": {"eV_against_the_top_on_the_structures_mesh": -0.97, "parting_N29–H30_Å": 1.02, "bonded": "Ta to 1 N and 4 Ta; N to 1 Ta (×3)"}, "top": {"eV_against_the_top_on_the_structures_mesh": 0.0, "parting_N29–H30_Å": 1.35, "bonded": "Ta to 1 N and 4 Ta; N to 1 Ta (×3); H to 1 N and 1 Ta"}, "after": {"eV_against_the_top_on_the_structures_mesh": -0.55, "parting_N29–H30_Å": 2.41, "bonded": "Ta to 1 N and 4 Ta; N to 1 Ta (×3); H to 1 N"}}, "at_the_top": {"bonds_to_the_slab_Å": {"Ta1–N(s)": [2.46], "Ta1–Ta(s)": [2.9, 3.1, 3.14, 3.23], "N6–Ta(s)": [2.16], "N15–Ta(s)": [2.18], "N29–Ta(s)": [2.02], "H30–N(s)": [1.26], "H30–Ta(s)": [2.11]}, "own_bonds_Å": {"Ta1–N6": 2.32, "C2–N6": 1.48, "N6–C7": 1.48, "Ta1–N15": 2.34, "C11–N15": 1.49, "N15–C16": 1.48, "Ta1–N24": 2.02, "C20–N24": 1.45, "N24–C25": 1.45, "Ta1–N29": 1.9, "N29–H30": 1.35}, "bader_charge_e": -0.55, "bader_charges_e": {"Ta1": 1.9, "C2": 0.31, "N6": -1.18, "C7": 0.29, "C11": 0.3, "N15": -1.16, "C16": 0.32, "C20": 0.34, "N24": -1.13, "C25": 0.34, "N29": -1.36}, "work_function_eV": {"clean": 4.27, "with_it": 3.83}, "d_band_centre_of_the_bonded_atoms_when_clean_eV": 0.9, "largest_move_of_a_slab_atom_Å": 0.18, "wavenumbers_cm-1": "1473i 53 65 84 92 107 119 129 133 166 179 192 199 217 238 246 247 258 267 279 282 296 299 319 343 351 361 405 425 497 501 520 547 765 888 896 942 979 1004 1011 1044 1057 1072 1072 1086 1090 1111 1122 1124 1146 1192 1197 1236 1379 1384 1386 1402 1407 1409 1413 1416 1419 1423 1428 1429 1432 1437 1443 1443 1447 1450 1462 2851 2858 2884 2891 2893 2897 2905 2923 2941 2943 2952 2965 2973 2976 3025 3034 3061 3068", "structure_Å": "Ta1 0.00 0.00 1.41; C2 0.35 -3.10 2.23; H3 -0.55 -3.28 1.63; H4 0.05 -2.84 3.26; H5 0.94 -4.03 2.26; N6 1.15 -2.00 1.65; C7 2.38 -1.89 2.47; H8 3.01 -1.06 2.13; H9 2.97 -2.82 2.41; H10 2.11 -1.71 3.53; C11 -2.93 1.11 2.43; H12 -2.69 0.69 3.42; H13 -3.61 1.97 2.57; H14 -3.45 0.35 1.84; N15 -1.69 1.58 1.74; C16 -1.20 2.73 2.53; H17 -1.90 3.58 2.47; H18 -0.23 3.08 2.16; H19 -1.08 2.44 3.59; C20 0.36 0.27 4.44; H21 1.13 -0.27 5.03; H22 -0.53 -0.38 4.36; H23 0.07 1.17 5.04; N24 0.85 0.64 3.13; C25 2.00 1.52 3.19; H26 2.36 1.76 2.18; H27 1.76 2.47 3.71; H28 2.84 1.05 3.74; N29 -1.55 -1.07 1.18; H30 -2.82 -1.46 0.98; Ta(s) 0.73 0.88 -1.25; Ta(s) -1.66 -1.52 -0.78; Ta(s) -1.91 1.86 -0.41; Ta(s) 1.61 -1.88 -0.46; N(s) 2.08 0.06 0.10; N(s) -3.63 -1.88 0.11"}}, "notes": ["Whatever has over nine atoms other than H is in a wider cell than the rest. Each energy is taken against its own cell's clean slab."], "run_times": ["a search for a fragment's poses with the learned potential PET-MAD (198 atoms): 2,008 s on 16 vCPUs (Intel Xeon).", "a search for a step's saddles with the learned potential PET-MAD (198 atoms): 1,241 s on 16 vCPUs (AMD EPYC).", "rev-vdW-DF2 search for a saddle and its ends in our DFT code, with the learned potential PET-MAD choosing the steps, 2 runs (198 atoms): 4,911 to 8,643 s each on 16 vCPUs (Intel Xeon).", "rev-vdW-DF2 relaxation of a slab in our DFT code (168 atoms): 202 s on 16 vCPUs (Intel Xeon).", "a run of our DFT code that needed more memory, 2 runs (168 to 198 atoms): 312 to 1,897 s each on 16 vCPUs (AMD EPYC, Intel Xeon).", "rev-vdW-DF2 single point on a slab in our DFT code, with a search for lower electronic states, 2 runs (168 to 198 atoms): 738 to 890 s each on 32 vCPUs (AMD EPYC, Intel Xeon).", "r²SCAN+rVV10 single point on a slab in our DFT code, with a search for lower electronic states, 2 runs (168 to 198 atoms): 1,000 to 1,423 s each on 16 vCPUs (Intel Xeon).", "optB88-vdW single point on a slab in our DFT code, with a search for lower electronic states, 2 runs (168 to 198 atoms): 318 to 496 s each on 16 vCPUs (Intel Xeon).", "RPBE single point on a slab in our DFT code, with a search for lower electronic states, 2 runs (168 to 198 atoms): 431 to 899 s each on 16 vCPUs (Intel Xeon).", "rev-vdW-DF2 single point on a slab in our DFT code, with a search for lower electronic states (168 atoms): 192 s on 16 vCPUs (AMD EPYC).", "searches for saddles and their ends with a learned potential, and not DFT (198 atoms): 17 s on one shared H100.", "rev-vdW-DF2 force constants of an adsorbate by finite differences in our DFT code, 5 runs (198 atoms): 3,704 to 7,808 s each on 16 vCPUs (AMD EPYC, Intel Xeon)."]}